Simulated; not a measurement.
{"formula": "SbOF3", "space_group": "P-1", "property": "spin–orbit splittings at the band edges", "method": {"name": "r²SCAN with spin–orbit coupling", "program": "dft", "known_error": "In our tests on 11 semiconductors with no atom heavier than tellurium, r²SCAN's split-off energies were typically 5% under the measured ones (in Carrier and Wei, arXiv:cond-mat/0403409), while its gaps are usually too narrow, and its spin splittings have had only one test against measurement (Sakano et al., arXiv:1205.3005)."}, "notes": ["The bands, and so the gap, were made self-consistent with spin–orbit coupling, with no atom moved.", "The crystal has an inversion, which with time reversal keeps every level twofold, so no band's spins are split.", "Coordinates of k are in the reciprocal axes of the conventional cell.", "The remaining notes are on the crystal's structure and ground state.", "The gap of a halide in r²SCAN+rVV10 is typically 25 to 35% too narrow, by our tests."], "caution": "The crystal's structure or ground state is in some doubt; see the notes after the results.", "values": {"r²SCAN_gap_without_the_coupling_eV": 3.68, "r²SCAN_gap_with_the_coupling_eV": 3.69, "valence_top_at": "zone-boundary point k = (0, 0.5, 0)", "conduction_bottom_at": "Γ", "valence_spin_splitting_meV": 0, "valence_spin_splitting_coefficient_α_eV_Å": 0, "conduction_spin_splitting_meV": 0, "conduction_spin_splitting_coefficient_α_eV_Å": 0}, "structure": {"cell": {"a": 5.428, "b": 7.787, "c": 8.277, "alpha": 95.44, "beta": 115.02, "gamma": 100.42}, "sites": [["Sb", "2i", 0.0284, 0.0281, 0.2103], ["Sb", "2i", 0.0877, 0.3159, 0.5736], ["O", "2i", 0.0314, 0.7688, 0.6785], ["O", "2i", 0.1288, 0.8903, 0.3969], ["F", "2i", 0.0641, 0.8587, 0.0159], ["F", "2i", 0.184, 0.4475, 0.8003], ["F", "2i", 0.2336, 0.559, 0.5192], ["F", "2i", 0.3437, 0.1038, 0.9061], ["F", "2i", 0.4011, 0.1293, 0.2699], ["F", "2i", 0.4458, 0.2766, 0.6463]], "relaxed_in": "r²SCAN+rVV10", "starting_structure": "a calculated one from the Alexandria database"}, "ground_state": {"method": "r²SCAN+rVV10", "program": "dft", "energy_above_hull_meV_per_atom": 33, "magnetic_order": "none"}, "notes_on_the_results": {"notes": ["Without the coupling, neither edge is a threefold level that lies clear of the other bands, so no split-off energy is given.", "The remaining notes are on the crystal's structure and ground state.", "The crystal's relaxation moved far from the starting structure.", "Another structure of this formula, one built by analogy with a form of IOF₃, in space group P2_12_12_1, whose strongest bonds, judged by their lengths, form a three-dimensional network, lies 27 meV per atom below the crystal."]}, "run_times": {"this_property": ["r²SCAN single point (20 atoms, 40 k-points): 17 s on 4 vCPUs (AMD EPYC).", "r²SCAN single point (20 atoms, 140 k-points): 16 s on 16 vCPUs (AMD EPYC).", "r²SCAN single point with band energies, 2 runs (20 atoms, 40 k-points): 8 s (bands at 14 k-points) and 24 s (bands at 128 k-points) on 16 vCPUs (AMD EPYC).", "r²SCAN+SOC single point with band energies (20 atoms, 40 k-points, with a search for the band edges over many further k-points): 24 s on 16 vCPUs (AMD EPYC).", "Together these used 20 vCPU-minutes."]}}